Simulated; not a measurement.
{"reaction": "In(CH2SiMe3)Cl2 → InCl2 + CH2SiMe3", "what": "Loss of CH2SiMe3 from dichloro(trimethylsilylmethyl)indium as a radical, in the gas", "ligands": {"CH2SiMe3": "trimethylsilylmethyl"}, "about": "Each species is calculated as one uncharged molecule in vacuum, in its lowest form found, whatever its form in a real solid, liquid or vapour. Molecules are chosen to fill series, and some have never been made.", "series": ["Loss of CH2SiMe3 from M(CH2SiMe3)Cl2 as a radical, in the gas", "Loss of X from InCl2X as a radical, in the gas"], "method": {"program": "The DFT code, in Gaussian basis sets, with all electrons and scalar relativity (X2C).", "structures": "Shapes, conformers and spins were searched with the learned potential OrbMol-v2. The lowest few of each spin were then relaxed in PBE0-D3(BJ), which also gave the harmonic vibrations. That used x2c-TZVPPall on C and H, and the energies' basis on other atoms.", "energies": "Single points on those structures, each with a search for lower electronic states, in x2c-TZVPPall (quadruple zeta from K on) with added diffuse functions, and with no counterpoise correction. Open shells are unrestricted, and so is a singlet where that lowers it. Each species has the spin that is lowest in ωB97M-V, which is the main method. ωB97M(2) is a double hybrid.", "CCSD(T)": "On restricted Hartree–Fock orbitals, in x2c-TZVPPall, plus MP2's change on going to x2c-QZVPPall with added diffuse functions. Hf to Hg instead have cc-pwCVTZ-PP and cc-pwCVQZ-PP, with core potentials. The valence is correlated, with any shells just under it, and the rest is frozen. It isn't extrapolated to a complete basis.", "thermal_terms": "An ideal gas at 1 bar, of rigid rotors with PBE0-D3(BJ)'s unscaled harmonic vibrations. The entropy of modes under about 100 cm⁻¹ is damped by Grimme's formula. Only one conformer counts, so entropies and free energies of floppy molecules are rough. All the methods share these terms, and the spin–orbit shift.", "charges_and_bond_orders": "Intrinsic charges and spin populations come from the DFT code's own form of intrinsic atomic orbitals, and bond orders are Wiberg–Mayer indices in similar orbitals.", "spin_orbit_coupling": "Its shift is that of self-consistent two-component PBE0, in a triple-zeta basis with spin–orbit core potentials on heavy atoms. A light degenerate radical has its first-order lowering instead, and a free F, Cl or Br atom has its hydride's shift plus that lowering (an atom's from the DFT code's built-in PBE atom)."}, "check_against_measurements": "This reaction counts as unchecked, as the check had too few cases like it. On 36 measured main-group bond enthalpies (nearly all to H, halogens or alkyls, and none of them to Ga or In), ωB97M-V is off by a mean of 10 kJ/mol (3.1%), and passes the marks that were set beforehand.", "check_of_the_search": "Of 139 random reactions that were searched again, with 2.5 times the effort and other random starts, 0 of 263 species and 2 of 32 saddles came out over 4 kJ/mol lower. The largest fall in a barrier was 41 kJ/mol (13%). The reaction enthalpies moved by a mean of 0.1 kJ/mol (0.04%). That leaves out 1 whose repeat hadn't ended.", "products_less_reactants": {"enthalpy_at_298_K_kJ_per_mol": {"ωB97M-V": 273.6, "PBE0-D3(BJ)": 260.9, "r²SCAN-D4": 244.6, "ωB97M(2)": 277.1, "CCSD(T)": 273.6}, "agreement": "The 5 values agree on its sign. They span 32 kJ/mol, or 12% of ωB97M-V's.", "its_parts_kJ_per_mol": {"ωB97M-V electronic energy": 283.8, "spin–orbit shift": 0.2, "PBE0-D3(BJ) zero-point energy": -11.7, "heating to 298 K": 1.3}, "PBE0-D3(BJ)_entropy_at_298_K_J_per_mol_K": 190, "ωB97M-V_Gibbs_energy_at_1_bar_kJ_per_mol": {"298 K": 217, "500 K": 176, "700 K": 135}, "D3(BJ)_dispersion's_part_of_PBE0's_value_kJ_per_mol": 15.2}, "the_broken_bond_in_PBE0-D3(BJ)": {"ligand": "CH2SiMe3", "distances_Å": {"In–C": 2.124}, "bond_order": 0.87, "relaxed_force_constant_N_per_m": 200, "ligand's_intrinsic_charge_e": -0.2, "ligand's_Bader_charge_e": -0.25, "electronic_energy_to_part_the_unrelaxed_fragments_kJ_per_mol": 302, "their_relaxation_afterwards_kJ_per_mol": {"the rest": -2, "the ligand": -30}}, "ceilings_on_the_rate": {"method": "A rough ceiling, as no path was searched: the equilibrium constant, times the rate at which the two products would rejoin if every collision of hard spheres 5 Å across did so, and at most kT/h. A barrier to rejoining, a change of spin or the need to line up makes the real rate lower, perhaps by powers of ten. It's the forward rate alone, in the high-pressure limit, so a small molecule at a reactor's pressure can be far slower, and a surface far faster. The rates aren't checked against measurements, and an error of 10 kJ/mol changes one 8-fold at 300 °C. The methods share their entropies, whose error can be tenfold too, and isn't in the spread.", "200 °C": {"log10_of_the_rate_per_s": {"ωB97M-V": -10.3, "PBE0-D3(BJ)": -8.9, "r²SCAN-D4": -7.1, "ωB97M(2)": -10.7, "CCSD(T)": -10.3}, "spread_across_methods_in_powers_of_ten": 3.6, "in_ωB97M-V": {"set_by": "the products' parting", "ΔH_kJ_per_mol": 272, "log10_of_the_prefactor_of_exp(−ΔH/RT)_per_s": 19.8}}, "300 °C": {"log10_of_the_rate_per_s": {"ωB97M-V": -5.0, "PBE0-D3(BJ)": -3.8, "r²SCAN-D4": -2.3, "ωB97M(2)": -5.3, "CCSD(T)": -5.0}, "spread_across_methods_in_powers_of_ten": 3.0, "in_ωB97M-V": {"set_by": "the products' parting", "ΔH_kJ_per_mol": 271, "log10_of_the_prefactor_of_exp(−ΔH/RT)_per_s": 19.8}}, "400 °C": {"log10_of_the_rate_per_s": {"ωB97M-V": -1.3, "PBE0-D3(BJ)": -0.3, "r²SCAN-D4": 1.0, "ωB97M(2)": -1.5, "CCSD(T)": -1.3}, "spread_across_methods_in_powers_of_ten": 2.5, "in_ωB97M-V": {"set_by": "the products' parting", "ΔH_kJ_per_mol": 270, "log10_of_the_prefactor_of_exp(−ΔH/RT)_per_s": 19.7}}}, "species": [{"species": "In(CH2SiMe3)Cl2", "name": "dichloro(trimethylsilylmethyl)indium", "formula": "C4H11Cl2InSi", "spin": "singlet", "starts_relaxed": {"by the learned potential": 32, "by DFT, until clearly higher": 3}, "in_PBE0-D3(BJ)": {"bonds_to_the_centre": [{"ligand": "CH2SiMe3", "count": 1, "distances_Å": {"In–C": 2.124}, "bond_order": 0.87, "relaxed_force_constant_N_per_m": 200, "ligand's_intrinsic_charge_e": -0.2}, {"ligand": "Cl", "count": 2, "distances_Å": {"In–Cl": 2.326}, "bond_order": 0.9, "relaxed_force_constant_N_per_m": 202, "ligand's_intrinsic_charge_e": -0.38}], "angles_degrees": {"C–In–Cl": [123, 125], "Cl–In–Cl": [111]}, "centre's_charge_e": {"intrinsic": 0.98, "Bader": 1.45}, "dipole_moment_D": 4.35, "highest_filled_level_eV": -8.1, "orbital_gap_eV": 6.43, "zero_point_energy_kJ_per_mol": 366.4, "entropy_at_298_K_J_per_mol_K": 509, "strongest_harmonic_infrared_bands_[cm⁻¹,km/mol]": [[361, 74], [853, 154], [865, 156], [987, 56], [1278, 76]], "atoms_Å": "In 0.000 0.000 0.000; C 1.118 -3.806 0.156; Si -0.476 -3.137 0.865; C -1.762 -4.490 1.009; C -0.154 -2.383 2.553; C -1.119 -1.784 -0.277; H 1.863 -3.015 0.038; H 1.543 -4.570 0.811; H 0.953 -4.261 -0.823; H -2.693 -4.106 1.432; H -1.407 -5.295 1.657; H -1.990 -4.921 0.032; H 0.121 -3.153 3.278; H 0.676 -1.669 2.527; H -1.035 -1.866 2.941; H -1.027 -2.072 -1.326; H -2.161 -1.527 -0.077; Cl -0.861 2.029 0.743; Cl 2.311 0.120 -0.289"}}, {"species": "InCl2", "name": "indium dichloride", "formula": "Cl2In", "spin": "doublet", "⟨S²⟩_in_ωB97M-V": 0.755, "starts_relaxed": {"by the learned potential": 8, "by DFT, until clearly higher": 3}, "in_PBE0-D3(BJ)": {"bonds_to_the_centre": [{"ligand": "Cl", "count": 2, "distances_Å": {"In–Cl": 2.352}, "bond_order": 0.95, "relaxed_force_constant_N_per_m": 178, "ligand's_intrinsic_charge_e": -0.36}], "angles_degrees": {"Cl–In–Cl": [119]}, "centre's_charge_e": {"intrinsic": 0.72, "Bader": 1.12}, "centre's_intrinsic_spin_population": 0.67, "dipole_moment_D": 2.57, "highest_filled_level_eV": -7.11, "orbital_gap_eV": 2.65, "zero_point_energy_kJ_per_mol": 4.5, "entropy_at_298_K_J_per_mol_K": 312, "strongest_harmonic_infrared_bands_[cm⁻¹,km/mol]": [[320, 19], [349, 82]], "atoms_Å": "In 0.000 0.000 0.000; Cl -2.211 -0.617 0.513; Cl 1.285 -1.389 -1.397"}}, {"species": "CH2SiMe3", "name": "trimethylsilylmethyl radical", "formula": "C4H11Si", "smiles": "[CH2][Si](C)(C)C", "spin": "doublet", "⟨S²⟩_in_ωB97M-V": 0.753}], "run_times": ["search over shapes, conformers and spins, with the learned potential OrbMol-v2, 3 runs (3 to 19 atoms): 12 to 147 s each on 4 vCPUs (AMD EPYC).", "PBE0-D3(BJ) relaxations and vibrations, in the DFT code (19 atoms): 413 s on 8 vCPUs (AMD EPYC).", "single points in four functionals, with PBE0's charges and bond orders, in the DFT code (19 atoms): 212 s on 8 vCPUs (AMD EPYC).", "PBE0-D3(BJ) relaxations and vibrations, in the DFT code, 2 runs (3 to 16 atoms): 102 to 125 s each on 4 vCPUs (AMD EPYC).", "single points in four functionals, with PBE0's charges and bond orders, in the DFT code, 2 runs (3 to 16 atoms): 43 to 114 s each on 4 vCPUs (AMD EPYC).", "PBE0 single points without and with spin–orbit coupling, in the DFT code (19 atoms): 23 s on 8 vCPUs (AMD EPYC).", "CCSD(T) in a triple-zeta basis, and MP2 in a quadruple-zeta one, in the DFT code (19 atoms): 305 s on 32 vCPUs (AMD EPYC).", "PBE0 single points without and with spin–orbit coupling, in the DFT code, 2 runs (3 to 16 atoms): 23 to 94 s each on 4 vCPUs (AMD EPYC).", "CCSD(T) in a triple-zeta basis, and MP2 in a quadruple-zeta one, in the DFT code (3 atoms): 14 s on 8 vCPUs (AMD EPYC).", "CCSD(T) in a triple-zeta basis, and MP2 in a quadruple-zeta one, in the DFT code (16 atoms): 222 s on 16 vCPUs (AMD EPYC).", "PBE0-D3(BJ) single points of the two unrelaxed fragments, in the DFT code (3 atoms): 7 s on 8 vCPUs (AMD EPYC)."]}